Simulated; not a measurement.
{"formula": "RbAuBr3", "space_group": "C2/m", "property": "effective masses", "method": {"name": "r²SCAN+rVV10 without spin–orbit coupling or phonons, as the bare bands' conductivity masses, averaged over each edge's carriers at 300 K", "program": "The DFT code and BoltzTraP2 26.3.1", "known_error": "We have no test on the edges of a gap that may lie between d levels, whose masses depend strongly on the functional."}, "notes": ["A carrier's mass is the harmonic mean over directions.", "The distance to the next band is the least at one k-point, among the states within 0.1 eV of the edge.", "Spin–orbit coupling on its heavy atoms can change the masses markedly.", "Values are capped at 50 mₑ. A heavier mass is only rough, and the interpolation's noise can make it far too light.", "Coordinates of k are in the reciprocal axes of the conventional cell."], "caution": "Some of these results are doubtful; see the notes after them.", "values": {"electron_mass_mₑ": 0.19, "electron_masses_by_direction_mₑ": {"along c": 0.085, "along b": 0.24, "normal to the bc plane": "over 50"}, "electron_density_of_states_mass_mₑ": 0.99, "effective_density_of_conduction_states_at_300_K_per_cm3": 2.5e+19, "conduction_bottom_at": "near k = (0, 0.5, 0)", "distance_to_the_next_conduction_band_eV": 3.05, "hole_mass_mₑ": 0.32, "hole_masses_by_direction_mₑ": {"along b": 0.18, "at 7° from c": 0.33, "at 7° from the normal to the bc plane": 1.4}, "hole_density_of_states_mass_mₑ": 0.76, "effective_density_of_valence_states_at_300_K_per_cm3": 1.7e+19, "valence_top_at": "near k = (0.44, 0, −0.4)", "distance_to_the_next_valence_band_eV": 0.74}, "structure": {"cell": {"a": 12.755, "b": 7.342, "c": 8.022, "beta": 120.34}, "sites": [["Rb", "4i", 0.2346, 0, 0.7326], ["Au", "2a", 0, 0, 0], ["Au", "2d", 0, 0.5, 0.5], ["Br", "4i", 0.221, 0, 0.1534], ["Br", "8j", 0.0308, 0.2618, 0.3083]], "relaxed_in": "r²SCAN+rVV10", "starting_structure": "a calculated one from the Materials Project"}, "ground_state": {"method": "r²SCAN+rVV10", "program": "dft", "energy_above_hull_meV_per_atom": 0, "magnetic_order": "none"}, "notes_on_the_results": {"notes": ["Electrons, whose edge lies at a point near k = (0, 0.5, 0): 0.085 mₑ along c, 0.24 along b and 430 normal to the bc plane, with a harmonic mean of 0.19. Their density-of-states mass, with all bands and valleys, is 0.99 mₑ. At the edge's own wavevector, the next band lies 3.33 eV higher. Among the states within 0.1 eV of the edge, that vertical distance falls to about 3.05 eV.", "The gap of these bands, 0.43 eV, is well under HSE06's with spin–orbit coupling, 0.75, so a light band's mass is probably too light.", "The remaining notes are on the crystal's structure and ground state.", "In r²SCAN+rVV10, a gap as narrow as this crystal's is often half the real one, or less."]}, "run_times": {"this_property": ["r²SCAN+rVV10 single point with band energies, 6 runs (10 atoms, 72 k-points): from 9 s (bands at 55 k-points) to 28 s (bands at 280 k-points) on 16 vCPUs (AMD EPYC), summing to 96 s.", "r²SCAN+rVV10 single point with band energies (10 atoms, 72 k-points, bands at 1 k-point): 17 s on 4 vCPUs (AMD EPYC).", "BoltzTraP2, band interpolation and Boltzmann transport (10 atoms, 2 bands, 754 irreducible k-points): 22 s on 4 vCPUs (Intel Xeon).", "Together these used 28 vCPU-minutes."]}}